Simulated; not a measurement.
{"formula": "CsI", "space_group": "Pm-3m", "property": "sound speeds, the Debye temperature, and rough estimates of the thermal conductivity", "method": {"name": "Christoffel's equation for sound, starting from the crystal as relaxed in PBEsol", "program": "dft", "run_in": "PBEsol", "by_quantity": ["Debye temperature, longitudinal speed of sound, transverse speed of sound: PBEsol, from the elastic constants"], "in_general": "The elastic constants, from strained cells in the ground state's own method, give the speeds and the Debye temperature. Cahill's model gives the conductivity of a glass, and Slack's formula a rough one for the crystal, with no scattering calculated and the anharmonicity guessed from Poisson's ratio. In our test on 51 measured crystals, with r²SCAN's elastic constants, Slack's was typically off by a factor of 2.6, either way. The ground state's own program gives the stresses. Our own scripts fit the elastic constants to them, and apply the published formulas."}, "values": {"longitudinal_sound_speed_of_a_polycrystal_in_km/s": 2.23, "shear_sound_speed_of_a_polycrystal_in_km/s": 1.3, "Debye_mean_of_the_sound_speeds_in_km/s": 1.44, "highest_sound_speed_in_any_direction_in_km/s": 2.3, "lowest_sound_speed_in_any_direction_in_km/s": 1.24, "acoustic_impedance_of_a_polycrystal_in_MRayl": 10.5, "Debye_temperature_from_the_elastic_constants_in_K": 119, "least_lattice_thermal_conductivity_at_300_K_by_Cahill's_model_in_W/(m_K)": 0.21, "lattice_thermal_conductivity_at_300_K_by_Slack's_formula_in_W/(m_K)": 2.5}, "structure": {"cell": {"a": 4.507}, "sites": [["Cs", "1a", 0, 0, 0], ["I", "1b", 0.5, 0.5, 0.5]], "relaxed_in": "PBEsol", "starting_structure": "a measured one from the Crystallography Open Database"}, "notes_on_the_results": {"notes": ["Sound, from the elastic constants by the DFT code's PBEsol: in a polycrystal 2.23 km/s lengthwise and 1.30 in shear, from a bulk modulus of 12.8 GPa, a shear modulus of 7.9 GPa and a density of 4.71 g/cm³. Its acoustic impedance is 10.5 MRayl.", "The three waves' speeds in km/s are 2.30, 1.24 and 1.24 along a. Over all directions they range from 1.24 to 2.30.", "Debye temperature: 119 K, from a mean speed of 1.44 km/s, which is over the single crystal's directions and weights the slowest waves most.", "Cahill's model gives 0.21 W/(m K) at 300 K for the conductivity that its lattice would have as a glass, which is roughly the least that it could have.", "Slack's formula gives 2.5 W/(m K) at 300 K, for 2 atoms in the primitive cell and a Grüneisen parameter of 1.47, which is only guessed from Poisson's ratio, 0.24. No scattering of phonons was calculated."]}, "run_times": {"this_calculation": ["PBEsol relaxation in a fixed cell for the elastic constants, 2 runs (2 atoms, 256 k-points, 1 step): 2 s each on 4 vCPUs (Intel Xeon)."]}}